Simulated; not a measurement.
{"material": "amorphous Y₀.₆Be₀.₄O₁.₁₁N₀.₁₂ on 4H-SiC", "family": "amorphous insulators on GaN and silicon carbide", "design": {"channel": "4H-SiC", "host": "Y", "guest": "Be", "share": 0.4, "nitrogen": 0.1}, "what": "one cell of amorphous Y₀.₆Be₀.₄O₁.₁₁N₀.₁₂", "formula": "Be20Y30N6O56", "method": "Quenched from the melt with the learned potential PET-MAD, which also gave the vibrations, and relaxed with its cell in r²SCAN (our DFT code). The gap with vibrations is from one snapshot, so its difference from the gap at rest is noisy. A gap is at Γ. It passes over one filled level for every 20 anions, and up to as many empty ones that are spread over fewer than ten atoms. The optical permittivity is from r²SCAN in VASP.", "check_against_measurements": {"summary": "Barriers for holes were compared with 18 photoemission values from three groups, mostly of simple oxides on GaN. A change of insulator within one group's values was 0.63 eV off, against 1.03 eV for predicting no change, but among the metal oxides alone it was hardly better than predicting no change. Barriers for electrons failed the same check (1.6 eV off, no better than no change), and oxynitrides, the interface's own dipole and the other properties are unchecked.", "properties": {"barrier for holes": {"bar": "missed, with an error in a change of 0.63 eV, where 0.5 was allowed and predicting no change gives 1.03", "least_change_taken_as_resolved": "0.65 eV"}}, "failed": {"barrier for electrons": "an error in a change of 1.63 eV, against a bar of 0.50 and 1.60 for predicting no change"}}, "known_limit": "Against 12 measured cases on GaN and SiC, ten of this method's conduction edges were within about 0.8 eV, as often high as low. MgO's was about 3 eV too low, and that of an oxide of Al and Ti 1.5 eV too high. So a change in the barrier for electrons between insulators was no better than predicting none.", "caveats": ["By our own rule, a cell is partly crystallised if its cations' strongest Bragg peak is over half a perfect crystal's. Glassy ones have 0.15 to 0.4 of it, and some lie between.", "The hybrid's gaps of these glasses can miss those of real films by about 2 eV either way. Silica's is 9.9 eV against a measured 8.9 (Afanas'ev and Stesmans, 2000), and MgO's barriers on GaN are 2.3 eV for holes and 0.1 for electrons, against a measured 1.2 and 2.8 (Supardan and colleagues, 2019)."], "quench_ps": 13.8, "partly_crystallised": false, "density_g_cm3": 4.527, "optical_permittivity_zz": 3.794, "gap_ev": {"r2scan": 3.419, "hse06": 4.217, "dielectric_dependent_pbe0": 5.045, "dielectric_dependent_pbe0_with_vibrations": 4.897}, "cations": {"Be": {"anions_around": 3.7, "median_bond_angstrom": 1.631}, "Y": {"anions_around": 6.467, "median_bond_angstrom": 2.318}}, "largest_force_left_ev_angstrom": 0.033, "structure_from_learned_potential": {"lattice_angstrom": [[11.22, 0.0, 0.0], [0.0, 11.22, 0.0], [0.0, 0.0, 11.22]], "sites_fractional": [["O", 0.7273, 0.4, 0.5426], ["O", 0.6816, 0.7949, 0.1694], ["O", 0.0132, 0.9731, 0.4232], ["Be", 0.0431, 0.8268, 0.6623], ["O", 0.981, 0.9424, 0.7376], ["Y", 0.6184, 0.3015, 0.0235], ["Y", 0.393, 0.2255, 0.7569], ["O", 0.5238, 0.0427, 0.805], ["Y", 0.9474, 0.2622, 0.7148], ["Y", 0.2766, 0.357, 0.28], ["Y", 0.656, 0.4714, 0.738], ["O", 0.9167, 0.4652, 0.1594], ["N", 0.4292, 0.8558, 0.6715], ["O", 0.5578, 0.6532, 0.76], ["O", 0.6888, 0.4655, 0.9407], ["Y", 0.9276, 0.5859, 0.6466], ["Be", 0.7844, 0.4345, 0.2072], ["Y", 0.4448, 0.8075, 0.8792], ["O", 0.8567, 0.9562, 0.026], ["Y", 0.1548, 0.3069, 0.9355], ["O", 0.0686, 0.5737, 0.492], ["Be", 0.1978, 0.5847, 0.5359], ["Be", 0.3052, 0.9111, 0.6132], ["Be", 0.822, 0.4366, 0.447], ["O", 0.3177, 0.6235, 0.8236], ["O", 0.5649, 0.1299, 0.1549], ["O", 0.7583, 0.3008, 0.1548], ["O", 0.6965, 0.1384, 0.9536], ["Be", 0.7605, 0.2402, 0.2866], ["Y", 0.9116, 0.8121, 0.1407], ["N", 0.2465, 0.4932, 0.6307], ["O", 0.8224, 0.87, 0.3407], ["Be", 0.3641, 0.4235, 0.5556], ["O", 0.3864, 0.4623, 0.4071], ["N", 0.1134, 0.5057, 0.9735], ["O", 0.8743, 0.1587, 0.5633], ["Y", 0.1755, 0.8395, 0.421], ["O", 0.2831, 0.1459, 0.9066], ["Be", 0.6426, 0.9532, 0.7661], ["N", 0.0926, 0.762, 0.0748], ["O", 0.9561, 0.7817, 0.5353], ["Be", 0.142, 0.1733, 0.1994], ["O", 0.3249, 0.3905, 0.844], ["O", 0.2837, 0.5369, 0.1885], ["O", 0.8526, 0.5759, 0.4478], ["Y", 0.6582, 0.6317, 0.059], ["Be", 0.0664, 0.4399, 0.4475], ["Be", 0.6453, 0.1384, 0.8198], ["Be", 0.4464, 0.0052, 0.6937], ["N", 0.8527, 0.6758, 0.9997], ["O", 0.9608, 0.2562, 0.9224], ["O", 0.5455, 0.7062, 0.4355], ["Y", 0.7159, 0.6963, 0.3424], ["O", 0.731, 0.0662, 0.7284], ["Be", 0.5411, 0.1888, 0.275], ["Y", 0.3558, 0.5087, 0.006], ["O", 0.005, 0.7351, 0.3208], ["O", 0.0051, 0.226, 0.1994], ["Y", 0.249, 0.8796, 0.1003], ["Y", 0.1701, 0.0114, 0.7977], ["O", 0.3159, 0.2898, 0.5771], ["O", 0.6526, 0.8617, 0.8822], ["Y", 0.5778, 0.4325, 0.4103], ["Y", 0.6321, 0.9659, 0.0582], ["Y", 0.8466, 0.964, 0.5942], ["Be", 0.181, 0.3427, 0.6241], ["O", 0.4963, 0.4631, 0.605], ["O", 0.3075, 0.0541, 0.6747], ["O", 0.7756, 0.6608, 0.7286], ["O", 0.1739, 0.8637, 0.6296], ["O", 0.087, 0.425, 0.3136], ["Y", 0.3679, 0.1406, 0.0885], ["O", 0.1765, 0.1883, 0.3508], ["Be", 0.9453, 0.8514, 0.4006], ["O", 0.815, 0.1073, 0.2765], ["Y", 0.5369, 0.8986, 0.5082], ["O", 0.4678, 0.6653, 0.0287], ["O", 0.054, 0.3418, 0.5416], ["Y", 0.85, 0.8122, 0.8612], ["O", 0.8608, 0.3435, 0.3498], ["O", 0.6, 0.27, 0.7678], ["O", 0.3355, 0.9375, 0.4679], ["Y", 0.1402, 0.6926, 0.8943], ["Y", 0.8755, 0.1496, 0.0662], ["O", 0.216, 0.271, 0.12], ["N", 0.6713, 0.5261, 0.2463], ["Be", 0.975, 0.363, 0.2435], ["O", 0.1929, 0.0501, 0.153], ["Y", 0.3268, 0.1303, 0.4659], ["O", 0.2839, 0.7947, 0.2671], ["O", 0.6786, 0.8576, 0.655], ["O", 0.44, 0.342, 0.0693], ["O", 0.6342, 0.2487, 0.361], ["O", 0.4383, 0.9413, 0.042], ["Y", 0.988, 0.1699, 0.3981], ["Be", 0.2827, 0.4975, 0.7685], ["Y", 0.9018, 0.4818, 0.9567], ["Be", 0.9722, 0.657, 0.4308], ["O", 0.0142, 0.7183, 0.7541], ["Be", 0.7723, 1.0, 0.348], ["O", 0.2792, 0.6774, 0.4774], ["Y", 0.671, 0.1881, 0.5647], ["O", 0.2487, 0.8651, 0.8939], ["O", 0.5014, 0.0914, 0.5763], ["Y", 0.3881, 0.6497, 0.3128], ["Y", 0.4082, 0.6511, 0.6357], ["Be", 0.6611, 0.7324, 0.7174], ["O", 0.1372, 0.2555, 0.7364], ["O", 0.8735, 0.4353, 0.7565], ["Y", 0.0915, 0.5827, 0.1654], ["O", 0.4101, 0.2057, 0.3056], ["O", 0.6963, 0.0141, 0.4606]]}, "structure_after_r2scan": {"lattice_angstrom": [[11.576, -0.112, 0.169], [-0.112, 10.97, -0.026], [0.169, -0.026, 11.06]], "sites_fractional": [["O", 0.7146, 0.4048, 0.5377], ["O", 0.6565, 0.797, 0.1854], ["O", 0.0147, 0.9746, 0.417], ["Be", 0.0399, 0.837, 0.6638], ["O", 0.9796, 0.9549, 0.7336], ["Y", 0.6288, 0.2975, 0.0177], ["Y", 0.4039, 0.2376, 0.753], ["O", 0.5287, 0.0347, 0.8034], ["Y", 0.9459, 0.2535, 0.7181], ["Y", 0.2706, 0.3649, 0.2979], ["Y", 0.6548, 0.4724, 0.739], ["O", 0.9205, 0.469, 0.1626], ["N", 0.4258, 0.8523, 0.6677], ["O", 0.5538, 0.6474, 0.7543], ["O", 0.6959, 0.468, 0.9416], ["Y", 0.9166, 0.5939, 0.649], ["Be", 0.7909, 0.4311, 0.2119], ["Y", 0.439, 0.8008, 0.8753], ["O", 0.8599, 0.9505, 0.0276], ["Y", 0.1504, 0.305, 0.9383], ["O", 0.0646, 0.5741, 0.5027], ["Be", 0.1924, 0.5895, 0.542], ["Be", 0.3079, 0.909, 0.6102], ["Be", 0.8102, 0.4421, 0.4405], ["O", 0.3208, 0.6254, 0.8267], ["O", 0.5528, 0.1272, 0.1588], ["O", 0.7645, 0.2974, 0.1522], ["O", 0.6977, 0.1258, 0.9568], ["Be", 0.7673, 0.2356, 0.2867], ["Y", 0.9202, 0.8083, 0.1428], ["N", 0.2414, 0.4952, 0.6338], ["O", 0.8315, 0.8601, 0.3371], ["Be", 0.3548, 0.4211, 0.5604], ["O", 0.3817, 0.4792, 0.4183], ["N", 0.1106, 0.5052, 0.9703], ["O", 0.8731, 0.1584, 0.558], ["Y", 0.1745, 0.8457, 0.4188], ["O", 0.2898, 0.1505, 0.8995], ["Be", 0.6423, 0.9492, 0.7616], ["N", 0.092, 0.761, 0.0681], ["O", 0.956, 0.7857, 0.5385], ["Be", 0.1486, 0.1806, 0.194], ["O", 0.3131, 0.3893, 0.8415], ["O", 0.2852, 0.5379, 0.1911], ["O", 0.8541, 0.5798, 0.4478], ["Y", 0.6568, 0.6311, 0.0631], ["Be", 0.0619, 0.439, 0.4569], ["Be", 0.6461, 0.1333, 0.8224], ["Be", 0.4468, 0.0034, 0.6959], ["N", 0.8454, 0.6784, 0.009], ["O", 0.9579, 0.2608, 0.9258], ["O", 0.5361, 0.702, 0.4417], ["Y", 0.7077, 0.6946, 0.3498], ["O", 0.7314, 0.0649, 0.7276], ["Be", 0.5455, 0.1927, 0.2788], ["Y", 0.3579, 0.5024, 0.0051], ["O", 0.0164, 0.7339, 0.3224], ["O", 0.0148, 0.23, 0.195], ["Y", 0.2438, 0.8841, 0.0913], ["Y", 0.1729, 0.0217, 0.7906], ["O", 0.3029, 0.287, 0.5776], ["O", 0.6513, 0.8475, 0.8756], ["Y", 0.5619, 0.4166, 0.4085], ["Y", 0.6195, 0.9599, 0.0622], ["Y", 0.8438, 0.9603, 0.5928], ["Be", 0.1765, 0.3347, 0.6287], ["O", 0.4853, 0.4362, 0.6147], ["O", 0.318, 0.0561, 0.6725], ["O", 0.7699, 0.665, 0.7391], ["O", 0.1717, 0.8744, 0.6293], ["O", 0.0828, 0.425, 0.3201], ["Y", 0.3693, 0.1481, 0.0743], ["O", 0.1873, 0.181, 0.3455], ["Be", 0.9505, 0.8482, 0.3987], ["O", 0.8237, 0.103, 0.273], ["Y", 0.5386, 0.9011, 0.5052], ["O", 0.4719, 0.6581, 0.0289], ["O", 0.0586, 0.3318, 0.5443], ["Y", 0.8505, 0.8163, 0.8682], ["O", 0.8603, 0.343, 0.349], ["O", 0.6051, 0.2692, 0.7816], ["O", 0.3405, 0.936, 0.4634], ["Y", 0.1424, 0.6935, 0.8842], ["Y", 0.8767, 0.1455, 0.0689], ["O", 0.2311, 0.2859, 0.1234], ["N", 0.6763, 0.5186, 0.2538], ["Be", 0.9753, 0.3661, 0.245], ["O", 0.1892, 0.0597, 0.1326], ["Y", 0.3363, 0.1313, 0.4659], ["O", 0.2772, 0.8003, 0.26], ["O", 0.6715, 0.855, 0.6489], ["O", 0.4517, 0.3343, 0.0353], ["O", 0.6452, 0.2385, 0.3598], ["O", 0.4343, 0.9389, 0.0382], ["Y", 0.9964, 0.1719, 0.3964], ["Be", 0.2781, 0.5003, 0.7702], ["Y", 0.9012, 0.4829, 0.9587], ["Be", 0.9752, 0.6545, 0.4317], ["O", 0.0082, 0.7252, 0.7588], ["Be", 0.7797, 0.9916, 0.3431], ["O", 0.2712, 0.6843, 0.4778], ["Y", 0.6793, 0.1878, 0.5602], ["O", 0.2495, 0.8683, 0.8874], ["O", 0.5068, 0.0975, 0.5723], ["Y", 0.3846, 0.6612, 0.3103], ["Y", 0.4145, 0.6454, 0.623], ["Be", 0.657, 0.7395, 0.7374], ["O", 0.1294, 0.2403, 0.7404], ["O", 0.8719, 0.4314, 0.7527], ["Y", 0.0976, 0.5823, 0.1642], ["O", 0.4309, 0.2473, 0.3267], ["O", 0.7021, 0.0066, 0.4563]]}, "run_times": ["r²SCAN and HSE06 on the channel's crystal in our DFT code (8 atoms): 8 s on 16 vCPUs (Intel Xeon).", "melt, quench and vibrations of the glass with PET-MAD, 6 runs (112 atoms): 2,120 to 2,527 s each on 4 vCPUs (AMD EPYC).", "r²SCAN relaxation of the glass in our DFT code, 6 runs (112 atoms): 269 to 665 s each on 16 vCPUs (Intel Xeon).", "levels of the glass in our DFT code, once with HSE06 and twice with dielectric-dependent PBE0, 6 runs (112 atoms): 243 to 644 s each on 16 vCPUs (Intel Xeon).", "melt and quench of the insulator on the channel with PET-MAD, 10 runs (287 atoms): 723 to 2,411 s each on 16 vCPUs (AMD EPYC, Intel Xeon).", "r²SCAN relaxation of the stack in our DFT code, 10 runs (383 atoms): 186 to 291 s each on 16 vCPUs (Intel Xeon)."]}